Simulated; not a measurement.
{"formula": "AgCrSe2", "space_group": "R-3m", "property": "refractive index and optical absorption", "method": {"name": "r²SCAN by independent particles, moved to HSE06's gap, without excitons, local fields, phonons or spin–orbit coupling", "program": "dft", "known_error": "We have no test on magnets, and in our tests on 54 other crystals with direct gaps over 1.2 eV, it missed the refractive index measured below the gap by 3% on average."}, "notes": ["In a magnet one shift for all transitions is crude, and those within an ion's own shell, which colour many such crystals, are missing.", "HSE06 can open a false gap in a magnetic chalcogenide, pnictide or intermetallic compound of V, Cr, Fe, Co or Ni that is really a metal, or make a real gap far too wide: in one of our tests three times the measured one.", "The onsets share the error of HSE06's gap. In our tests on 44 magnetic insulators of 3d metals, HSE06 missed the measured gap, mostly an edge of absorption, by 0.7 eV on average, and was usually too wide.", "The remaining notes are on the crystal's structure and ground state.", "The crystal lies 33 meV per atom above another structure of this formula, a measured one (COD 9012117) in space group R3m.", "r²SCAN can choose the wrong magnetic order, or give one to a crystal that really has none."], "caution": "The crystal's structure or ground state is in some doubt; see the notes after the results.", "values": {"refractive_index_at_long_wavelengths": 3.55, "electronic_permittivity": 12.6, "refractive_index_at_589_nm": 3.68, "refractive_index_at_589_nm_by_polarisation": {"across c": 3.63, "along c": 4.05}, "birefringence_at_long_wavelengths": 0.307, "birefringence_at_589_nm": 0.418, "abbe_number": null, "onset_of_direct_absorption_at_1_per_μm_eV": 1.54, "onset_above_band_gap_eV": 0.77, "onset_of_direct_absorption_at_10_per_μm_eV": 1.66, "direct_absorption_at_589_nm_per_μm": 39, "efficiency_of_an_ideal_solar_cell_0.5_μm_thick_by_direct_absorption_percent": 11.9}, "structure": {"cell": {"a": 3.72, "c": 19.918}, "sites": [["Ag", "3a", 0, 0, 0], ["Cr", "3b", 0, 0, 0.5], ["Se", "6c", 0, 0, 0.2372]], "relaxed_in": "r²SCAN", "starting_structure": "a calculated one from the Alexandria database"}, "ground_state": {"method": "r²SCAN", "program": "dft", "energy_above_hull_meV_per_atom": 33, "magnetic_order": "antiferromagnetic"}, "notes_on_the_results": {"notes": ["Every transition is moved up by 0.51 eV, which makes the least direct gap 1.54 eV, as in HSE06. The band gap in HSE06 is 0.77 eV, and without phonons nothing is absorbed between the two.", "The transition across r²SCAN's least direct gap is weak: its Kane energy 2|p|²/m is 0.85 eV, as a mean over polarisations (1.3 across c and 0.00 along c). The first transition at that point whose mean Kane energy is 1 eV or more lies 0.70 eV higher.", "Up to 9 eV, the mean ε₂, smoothed by 0.1 eV, has peaks of 15 at 2.0 eV, 12 at 2.7 eV, 13 at 3.3 eV and 6.1 at 6.8 eV.", "Light of 589 nm lies above the direct gap, so the index there is the real part of a complex one, which we haven't tested and which can change fast with the wavelength. The mean index doesn't rise from 656 nm to 486, where it is 5.08 and 3.58, so it has no Abbe number.", "Sunlight (AM1.5G) offers 56.2 mA/cm² above the band gap of 0.77 eV, of which a film 500 nm thick on a mirror, with no reflection at its front, absorbs 27.4 by direct transitions. With only the radiative loss of a perfect absorber with that gap, a film's efficiency would be 11.9%. With so indirect a gap a real film also absorbs with a phonon's help, as silicon does, and could be far more efficient.", "The remaining notes are on the crystal's structure and ground state.", "Without a U, the gap in r²SCAN of a compound with moments on an open d shell can be several times too narrow."]}, "run_times": {"this_property": ["HSE06 single point with band energies, 2 runs (8 atoms, 49 k-points, bands at 5 k-points, spin-polarised): 39 to 48 s each on 16 vCPUs (AMD EPYC).", "PBEsol+U single point, 3 runs (8 atoms, 16 k-points, spin-polarised): 4 to 5 s each on 4 vCPUs (AMD EPYC), summing to 14 s.", "PBEsol+U search for the lowest filling of the orbitals (8 atoms, 16 k-points, spin-polarised, light settings): 26 s on 4 vCPUs (AMD EPYC).", "PBEsol+U single point, 3 runs (8 atoms, 16 k-points, spin-polarised): 7 to 8 s each on 4 vCPUs (AMD EPYC), summing to 23 s.", "r²SCAN single point with independent-particle optics (8 atoms, 1,568 k-points, 107 bands, k·p interpolation between the k-points, spin-polarised): 84 s on 16 vCPUs (AMD EPYC).", "r²SCAN single point with independent-particle optics (8 atoms, 1,568 k-points, 1 k-point for the optics, 22 empty bands, spin-polarised): 31 s on 16 vCPUs (AMD EPYC).", "Together these used 58 vCPU-minutes."]}}